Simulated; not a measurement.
{"formula": "La3AgIn2", "space_group": "P-3m1", "property": "relaxed structure and formation energy", "method": {"name": "r²SCAN", "program": "dft", "known_error": "On alloys and other crystals with few anions or none in our tests, it missed measured formation enthalpies by 0.05 eV per atom and volumes by 1.5% on average. Its competing phases and elements may have used any of our builds. Put on one zero, their energies agreed within 0.13 meV per atom in nine of ten, but about one magnetic run in fifty ended in another state."}, "notes": ["A learned potential took the relaxation's first steps, and DFT finished it. No distortion of lower symmetry was looked for, except any that an order of spins or orbitals brings, so the crystal may be unstable against one.", "The hull is built from a list of measured and predicted phases of these elements, in the same method. Most of those were relaxed by a learned potential and then loosely by DFT, which in a few left the potential's cell as it was.", "In our tests the cohesive energies of 22 transition metals missed by 0.4 eV per atom on average, and a compound carries its elements' errors in proportion.", "The states at the Fermi level are averaged over about 0.1 eV.", "A label such as La1 counts that element's sites, in the structure's order.", "The formation energy is relative to double hcp La, fcc Ag and tetragonal In."], "caution": "Some of these results are doubtful; see the notes after them.", "structure": {"cell": {"a": 5.54, "c": 13.646}, "sites": [["La", "2c", 0, 0, 0.2543], ["La", "2d", "1/3", "2/3", 0.0897], ["La", "2d", "1/3", "2/3", 0.5855], ["Ag", "2d", "1/3", "2/3", 0.3375], ["In", "1a", 0, 0, 0], ["In", "1b", 0, 0, 0.5], ["In", "2d", "1/3", "2/3", 0.8333]], "relaxed_in": "r²SCAN", "before_relaxation": {"source": "a guess, made by putting other elements into a known structure and scaling its cell", "space_group": "P-3m1", "cell": {"a": 5.543, "c": 13.601}, "sites": [["La", "2c", 0, 0, 0.2455], ["La", "2d", "1/3", "2/3", 0.0786], ["La", "2d", "1/3", "2/3", 0.5817], ["Ag", "2d", "1/3", "2/3", 0.3257], ["In", "1a", 0, 0, 0], ["In", "1b", 0, 0, 0.5], ["In", "2d", "1/3", "2/3", 0.8257]]}}, "values": {"formation_energy_eV_per_atom": -0.504, "energy_above_hull_meV_per_atom": 30, "cohesive_energy_eV_per_atom": 3.75, "band_gap_eV": 0.0, "states_at_fermi_level_per_eV_per_atom": 0.87, "unenhanced_sommerfeld_coefficient_mJ_per_K2_per_mol_of_atoms": 2.05, "density_g_per_cm3": 6.91, "volume_Å3_per_atom": 30.23, "magnetic_order": "ferromagnetic", "kind_of_order_is_decided_in_this_method": false, "net_moment_μB_per_formula_unit": 0.8, "dimensions_of_bonding": 3, "is_polar": false, "nearest_neighbours_Å": {"La–In": 3.35, "La–Ag": 3.37}, "neighbours": {"La1": "5 In (1 at 3.35, 3 at 3.41 and 1 at 3.47 Å), 3 Ag at 3.39 Å and 6 La (3 at 3.87 and 3 at 3.91 Å)", "La2": "7 In (3 at 3.37, 3 at 3.42 and 1 at 3.50 Å), 1 Ag at 3.38 Å and 6 La (3 at 3.91 and 3 at 4.03 Å)", "La3": "4 Ag (3 at 3.37 and 1 at 3.38 Å), 4 In (1 at 3.38 and 3 at 3.40 Å) and 6 La (3 at 3.87 and 3 at 3.96 Å)", "Ag": "8 La (3 at 3.37, 2 at 3.38 and 3 at 3.39 Å)", "In1": "8 La (6 at 3.42 and 2 at 3.47 Å)", "In2 and In3": "8 La at 3.35 to 3.50 Å"}, "shortest_distances_of_other_pairs_Å": {"Ag–In": 3.89, "In–In": 3.92}, "lowest_mixture_of_other_formulas": [{"formula": "La2Ag2In", "space_group": "Cmmm", "share_of_atoms": 0.417, "formation_energy_eV_per_atom": -0.447, "structure_is_by_analogy": true}, {"formula": "La5In3", "space_group": "I4/mcm", "share_of_atoms": 0.333, "formation_energy_eV_per_atom": -0.547, "structure_is_by_analogy": true}, {"formula": "LaIn", "space_group": "I4/mmm", "share_of_atoms": 0.25, "formation_energy_eV_per_atom": -0.66, "structure_is_from": "our own calculations"}], "energy_above_that_mixture_meV_per_atom": 30}, "notes_on_the_results": {"notes": ["Another structure of this formula, one from Alexandria in space group P4/mmm, lies 10 meV per atom below the crystal. That structure has a formation energy of −0.514 eV per atom and 29.8 Å³ per atom, and is listed with 6 atoms in its primitive cell. On its own mesh of k-points, that structure's gap is zero in r²SCAN.", "The magnetic order is undecided, since the lowest states are too close to rank with confidence. DFT often gives a metal weak moments that the real one lacks, so this one's may not be real."]}, "run_times": {"relaxation_and_ground_state": ["The learned potential PET-MAD, first guess at the structure, which DFT may not use (12 atoms): 11 s on 4 vCPUs (AMD EPYC).", "r²SCAN single point, 12 runs (12 atoms): from 22 s (36 k-points, spin-polarised) to 99 s (144 k-points, spin-polarised, light settings) on 4 vCPUs (Intel Xeon), summing to 9.4 min.", "r²SCAN single point (12 atoms, 243 k-points, spin-polarised): 31 s on 16 vCPUs (Intel Xeon).", "r²SCAN relaxation, 2 runs (12 atoms, 144 k-points): 14 s (4 steps) and 43 s (spin-polarised, 5 steps) on 16 vCPUs (Intel Xeon).", "r²SCAN single point with band energies (12 atoms, 243 k-points, bands at 69 k-points, spin-polarised): 41 s on 16 vCPUs (Intel Xeon).", "Together these used 73 vCPU-minutes."]}}